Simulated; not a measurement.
{"material": "ZrS₃ on phosphorene", "family": "stacked monolayers of unlike semiconductors", "design": {"first": "phosphorene", "second": "ZrS3"}, "what": "The band offsets of one monolayer on another. The barrier for an electron is the second sheet's conduction edge less the first's, and for a hole the first's valence edge less the second's. Where a sheet's two faces are of different elements, the one named last faces the other sheet. A polar sheet's free structure may be given either way up. No sheet's stability was tested. Structures are Cartesian, in Å.", "method": "Each free sheet is relaxed in r²SCAN+rVV10 within its structure type, after a rough relaxation in PBEsol. Its band edges against the vacuum are HSE06's, with r²SCAN's shift by spin–orbit coupling. A slightly strained common cell, relaxed in r²SCAN+rVV10, adds the dipole that joining makes. It stands for a twisted or incommensurate stack, on which the spacing and binding depend. The sheets' mixing of states and screening of each other are left out, as are excitons, and an alloy is one ordered cell. All is in VASP, without spin polarisation.", "check_against_measurements": {"summary": "No barrier for electrons was scored against a measurement in this family. Five between dichalcogenides of Mo, W or Pt were missed by 0.07 eV on average (Baranowski 2017, Li 2021, Catanzaro 2023, Zhao 2024, Zhang 2025). The one that was found for another sheet, from MoS₂ into BN, is converted from two measurements for holes that disagree (Xing 2020, Huberich 2026), and the calculation is 1.3 eV under their mean. The barrier for holes failed its check, mostly through doubtful measurements that it missed by up to 2.8 eV, as from WSe₂ into SnS₂ (Zribi 2019). It was 0.4 to 0.5 eV too small into BN from three dichalcogenides (Ulstrup 2019, Sushko 2020, Magorrian 2022), and 0.4 too large from MoSe₂ into PbI₂ (Xiao 2020). From WS₂ into GaS it is 0.97 eV, against 0.58 for stoichiometric GaS and 0.92 for a sulphur-poor film (Lu 2021). The least change below is a guess from those misses. No binding energy was checked.", "properties": {"barrier for electrons": {"bar": "unchecked", "least_change_taken_as_resolved": "0.6 eV"}}, "failed": {"barrier for holes": "an error in a change of 1.12 eV, against a bar of 0.35 and 1.07 for predicting no change, mostly through three doubtful measurements among nine"}}, "first": {"name": "phosphorene", "formula": "P", "structure_type": "puckered, like black phosphorus", "edges_against_the_facing_vacuum_eV": {"r2SCAN": {"valence": -5.189, "conduction": -4.121}, "HSE06": {"valence": -5.442, "conduction": -3.887}, "HSE06_with_spin_orbit_shift": {"valence": -5.441, "conduction": -3.887}}, "edges_in_this_cell's_zone": ["0.09 Å⁻¹ from Γ", "Γ"], "gap_eV": 1.554, "least_direct_gap_eV": 1.555, "vacuum_rise_from_far_to_facing_side_eV": 0.0, "before_relaxing": {"symbols": ["P", "P", "P", "P"], "cell": [[3.2956, 0.0, 0.0], [0.0, 4.5368, 0.0], [0.0, 0.0, 16.0972]], "positions": [[0.0, 0.362944, 9.0972], [1.6478, 1.905456, 9.0972], [1.6478, 2.631344, 7.0], [0.0, -0.362944, 7.0]]}, "relaxed": {"symbols": ["P", "P", "P", "P"], "cell": [[3.280529, 0.0, 0.0], [0.0, 4.582374, 0.0], [0.0, 0.0, 16.082284]], "positions": [[0.0, 0.414175, 9.082284], [1.640265, 1.877012, 9.082284], [1.640265, 2.705361, 7.0], [0.0, 4.168199, 7.0]]}}, "second": {"name": "ZrS3", "formula": "ZrS3", "structure_type": "chains of trigonal prisms, like ZrSe₃", "edges_against_the_facing_vacuum_eV": {"r2SCAN": {"valence": -6.283, "conduction": -4.78}, "HSE06": {"valence": -6.617, "conduction": -4.6}, "HSE06_with_spin_orbit_shift": {"valence": -6.613, "conduction": -4.6}}, "edges_in_this_cell's_zone": ["0.24 Å⁻¹ from Γ", "Γ"], "gap_eV": 2.013, "least_direct_gap_eV": 2.033, "vacuum_rise_from_far_to_facing_side_eV": -0.0, "before_relaxing": {"symbols": ["Zr", "Zr", "S", "S", "S", "S", "S", "S"], "cell": [[3.676942, 0.0, 0.0], [0.0, 5.219255, 0.0], [0.0, 0.0, 19.914611]], "positions": [[2.757707, 0.743109, 11.330891], [0.919236, 3.323566, 8.58372], [0.919236, 4.903999, 12.865038], [0.919236, 0.728393, 9.471279], [2.757707, 3.338282, 10.443332], [0.919236, 1.761316, 12.914611], [2.757707, 2.305359, 7.0], [2.757707, 4.381931, 7.049573]]}, "relaxed": {"symbols": ["Zr", "Zr", "S", "S", "S", "S", "S", "S"], "cell": [[3.635424, 0.0, 0.0], [0.0, 5.155382, 0.0], [0.0, 0.0, 19.916545]], "positions": [[2.726569, 0.718008, 11.340712], [0.908857, 3.298899, 8.575833], [0.908857, 4.837023, 12.907882], [0.908857, 0.720564, 9.472277], [2.726569, 3.296344, 10.444268], [0.908857, 1.74495, 12.916545], [2.726569, 2.271957, 7.0], [2.726569, 4.335267, 7.008663]]}}, "alignment": "type II, with electrons in ZrS₃ and holes in phosphorene, 0.77 eV apart", "barriers_from_first_into_second_eV": {"electron": -0.788, "hole": 1.247}, "stack": {"principal_strains": [[0.0075, 0.0026], [-0.0025, -0.0073]], "spacing_A": 3.442, "rigid_binding_meV_per_A2": 17.13, "rise_of_second_sheet_by_the_dipole_eV": -0.075, "before_relaxing": {"symbols": ["P", "P", "P", "P", "P", "P", "P", "P", "P", "P", "P", "P", "P", "P", "P", "P", "P", "P", "P", "P", "P", "P", "P", "P", "P", "P", "P", "P", "P", "P", "P", "P", "P", "P", "P", "P", "P", "P", "P", "P", "P", "P", "P", "P", "Zr", "Zr", "S", "S", "S", "S", "S", "S", "Zr", "Zr", "S", "S", "S", "S", "S", "S", "Zr", "Zr", "S", "S", "S", "S", "S", "S", "Zr", "Zr", "S", "S", "S", "S", "S", "S", "Zr", "Zr", "S", "S", "S", "S", "S", "S", "Zr", "Zr", "S", "S", "S", "S", "S", "S", "Zr", "Zr", "S", "S", "S", "S", "S", "S", "Zr", "Zr", "S", "S", "S", "S", "S", "S", "Zr", "Zr", "S", "S", "S", "S", "S", "S"], "cell": [[10.894566, 0.0, 0.0], [-0.085706, 15.330607, 0.0], [0.0, 0.0, 25.409829]], "positions": [[9.696062, 5.196862, 9.082284], [7.581662, 4.558979, 9.082284], [7.227815, 3.803172, 7.0], [8.092453, 1.771595, 7.0], [7.738606, 1.015788, 9.082284], [5.624206, 0.377904, 9.082284], [5.184653, 14.952705, 7.0], [6.049291, 12.921128, 7.0], [8.674481, 10.771629, 9.082284], [6.560081, 10.133745, 9.082284], [6.206234, 9.377938, 7.0], [7.070872, 7.346362, 7.0], [6.717025, 6.590554, 9.082284], [4.602625, 5.95267, 9.082284], [4.248779, 5.196864, 7.0], [5.113416, 3.165287, 7.0], [4.759569, 2.409479, 9.082284], [2.645169, 1.771596, 9.082284], [2.291323, 1.015789, 7.0], [3.070254, 14.31482, 7.0], [5.695444, 12.16532, 9.082284], [3.581044, 11.527437, 9.082284], [3.227198, 10.77163, 7.0], [4.091835, 8.740053, 7.0], [3.737988, 7.984246, 9.082284], [1.623588, 7.346362, 9.082284], [1.269742, 6.590555, 7.0], [2.134379, 4.558979, 7.0], [1.780532, 3.803171, 9.082284], [10.560699, 3.165287, 9.082284], [10.206852, 2.40948, 7.0], [0.176923, 0.377904, 7.0], [10.631937, 14.952703, 9.082284], [8.517537, 14.31482, 9.082284], [8.16369, 13.559013, 7.0], [9.028328, 11.527436, 7.0], [2.716407, 13.559012, 9.082284], [0.602007, 12.921128, 9.082284], [0.248161, 12.165321, 7.0], [1.112798, 10.133745, 7.0], [0.758951, 9.377937, 9.082284], [9.539118, 8.740053, 9.082284], [9.185271, 7.984247, 7.0], [10.049909, 5.95267, 7.0], [4.857942, 11.004866, 14.069117], [7.882461, 11.855509, 16.833996], [9.329936, 11.347294, 12.501947], [5.456078, 12.707422, 15.937552], [7.284325, 10.152952, 14.965561], [6.420093, 12.368952, 12.493284], [6.32031, 10.491422, 18.409829], [8.26202, 9.809679, 18.401166], [9.709495, 9.301465, 14.069117], [1.839447, 10.152108, 16.833996], [3.286922, 9.643893, 12.501947], [10.307631, 11.004021, 15.937552], [1.241311, 8.449551, 14.965561], [0.377079, 10.665552, 12.493284], [0.277296, 8.788021, 18.409829], [2.219006, 8.106279, 18.401166], [3.666481, 7.598064, 14.069117], [6.690999, 8.448707, 16.833996], [8.138475, 7.940492, 12.501947], [4.264617, 9.30062, 15.937552], [6.092864, 6.746151, 14.965561], [5.228631, 8.962151, 12.493284], [5.128849, 7.084621, 18.409829], [7.070559, 6.402878, 18.401166], [8.518033, 5.894663, 14.069117], [0.647985, 6.745306, 16.833996], [2.095461, 6.237092, 12.501947], [9.116169, 7.59722, 15.937552], [10.944416, 5.04275, 14.965561], [10.080184, 7.25875, 12.493284], [9.980401, 5.38122, 18.409829], [1.027545, 4.699477, 18.401166], [2.475019, 4.191263, 14.069117], [5.499538, 5.041906, 16.833996], [6.947013, 4.533691, 12.501947], [3.073155, 5.893819, 15.937552], [4.901402, 3.339349, 14.965561], [4.03717, 5.555349, 12.493284], [3.937387, 3.677819, 18.409829], [5.879097, 2.996076, 18.401166], [7.326572, 2.487862, 14.069117], [10.35109, 3.338505, 16.833996], [0.903999, 2.83029, 12.501947], [7.924708, 4.190418, 15.937552], [9.752955, 1.635948, 14.965561], [8.888722, 3.851948, 12.493284], [8.788939, 1.974418, 18.409829], [10.730649, 1.292675, 18.401166], [1.283558, 0.784461, 14.069117], [4.308076, 1.635104, 16.833996], [5.755551, 1.126889, 12.501947], [1.881694, 2.487017, 15.937552], [3.624235, 15.263155, 14.965561], [2.845708, 2.148548, 12.493284], [2.745926, 0.271017, 18.409829], [4.601929, 14.919882, 18.401166], [6.049404, 14.411667, 14.069117], [9.073922, 15.26231, 16.833996], [10.521398, 14.754096, 12.501947], [6.733246, 0.783616, 15.937552], [8.475787, 13.559754, 14.965561], [7.697261, 0.445147, 12.493284], [7.511772, 13.898224, 18.409829], [9.453482, 13.216481, 18.401166], [10.900956, 12.708267, 14.069117], [3.030908, 13.55891, 16.833996], [4.478384, 13.050695, 12.501947], [0.604526, 14.410823, 15.937552], [2.432773, 11.856353, 14.965561], [1.56854, 14.072353, 12.493284], [1.468758, 12.194823, 18.409829], [3.410468, 11.51308, 18.401166]]}, "relaxed": {"symbols": ["P", "P", "P", "P", "P", "P", "P", "P", "P", "P", "P", "P", "P", "P", "P", "P", "P", "P", "P", "P", "P", "P", "P", "P", "P", "P", "P", "P", "P", "P", "P", "P", "P", "P", "P", "P", "P", "P", "P", "P", "P", "P", "P", "P", "Zr", "Zr", "S", "S", "S", "S", "S", "S", "Zr", "Zr", "S", "S", "S", "S", "S", "S", "Zr", "Zr", "S", "S", "S", "S", "S", "S", "Zr", "Zr", "S", "S", "S", "S", "S", "S", "Zr", "Zr", "S", "S", "S", "S", "S", "S", "Zr", "Zr", "S", "S", "S", "S", "S", "S", "Zr", "Zr", "S", "S", "S", "S", "S", "S", "Zr", "Zr", "S", "S", "S", "S", "S", "S", "Zr", "Zr", "S", "S", "S", "S", "S", "S"], "cell": [[10.894566, 0.0, 0.0], [-0.085706, 15.330607, 0.0], [0.0, 0.0, 25.455304]], "positions": [[9.694392, 5.192139, 9.091981], [7.58354, 4.557978, 9.078248], [7.22409, 3.798352, 7.00104], [8.095104, 1.77671, 7.003179], [7.737117, 1.016862, 9.0834], [5.626447, 0.377766, 9.086655], [5.180929, 14.948101, 7.006234], [6.052174, 12.926463, 7.002605], [8.674068, 10.771178, 9.078934], [6.563002, 10.140384, 9.091294], [6.203897, 9.371921, 7.01272], [7.073108, 7.351478, 7.013582], [6.71486, 6.583578, 9.093651], [4.602385, 5.953804, 9.077968], [4.247367, 5.192022, 7.00032], [5.113956, 3.168289, 7.010138], [4.757669, 2.406153, 9.094009], [2.643889, 1.771382, 9.081839], [2.289681, 1.011388, 7.001513], [3.071142, 14.317352, 7.003415], [5.691983, 12.164148, 9.079541], [3.582169, 11.531571, 9.091203], [3.224127, 10.765994, 7.010895], [4.094031, 8.744778, 7.011411], [3.734135, 7.978469, 9.08973], [1.621954, 7.348867, 9.083807], [1.266886, 6.586719, 7.00449], [2.135822, 4.564418, 7.010533], [1.778787, 3.79939, 9.091562], [10.561291, 3.165076, 9.087474], [10.205001, 2.406976, 7.004184], [0.177967, 0.383481, 7.0], [10.63244, 14.954415, 9.079504], [8.520368, 14.318387, 9.09479], [8.161971, 13.555123, 7.011762], [9.030812, 11.533328, 7.001833], [2.717378, 13.55826, 9.085629], [0.602643, 12.927053, 9.092618], [0.247022, 12.160195, 7.011838], [1.114213, 10.137733, 7.006005], [0.760286, 9.374178, 9.085227], [9.541054, 8.747108, 9.088034], [9.183367, 7.979008, 7.010039], [10.05283, 5.958495, 7.011803], [4.856405, 11.002807, 14.101986], [7.881887, 11.855272, 16.873537], [9.326672, 11.352716, 12.538528], [5.455021, 12.706986, 15.981064], [7.281919, 10.15086, 14.997004], [6.425977, 12.366209, 12.529834], [6.315772, 10.491421, 18.454827], [8.264584, 9.811017, 18.447874], [9.709003, 9.301358, 14.10384], [1.839503, 10.151702, 16.873774], [3.282115, 9.641693, 12.524625], [10.307271, 11.004155, 15.981955], [1.241184, 8.449882, 14.996916], [0.379327, 10.666773, 12.521232], [0.274335, 8.786683, 18.454641], [2.222857, 8.107433, 18.448061], [3.666158, 7.59978, 14.1031], [6.690544, 8.448818, 16.874539], [8.139846, 7.94326, 12.522756], [4.263094, 9.300859, 15.981923], [6.095034, 6.747791, 14.996911], [5.228836, 8.957547, 12.517772], [5.122217, 7.082822, 18.454459], [7.071107, 6.404159, 18.449034], [8.519453, 5.89769, 14.102354], [0.649191, 6.745691, 16.872968], [2.094223, 6.235032, 12.529126], [9.115972, 7.596474, 15.981521], [0.049826, 5.043217, 14.996537], [10.086175, 7.259728, 12.518366], [9.977364, 5.382731, 18.454491], [1.030603, 4.699032, 18.448285], [2.476131, 4.195612, 14.108611], [5.499717, 5.043009, 16.873751], [6.941146, 4.535419, 12.537218], [3.073517, 5.893266, 15.982214], [4.901482, 3.34028, 14.99808], [4.043606, 5.553216, 12.536161], [3.935133, 3.67963, 18.454785], [5.881914, 2.994421, 18.44893], [7.327309, 2.490487, 14.109725], [10.351144, 3.339569, 16.874235], [0.904454, 2.824018, 12.529775], [7.925207, 4.191175, 15.981515], [9.754094, 1.635256, 14.997668], [8.887748, 3.851279, 12.514489], [8.784385, 1.975961, 18.454162], [10.73182, 1.293057, 18.447733], [1.285013, 0.783602, 14.10989], [4.308051, 1.635331, 16.874034], [5.75617, 1.132288, 12.537069], [1.883091, 2.487114, 15.981701], [3.624132, 15.260905, 14.997057], [2.855414, 2.154166, 12.535712], [2.742238, 0.272258, 18.454612], [4.603856, 14.918409, 18.448363], [6.047758, 14.408771, 14.10767], [9.073789, 15.261801, 16.873828], [10.515205, 14.750545, 12.544651], [6.732833, 0.784426, 15.98065], [8.474843, 13.559356, 14.997986], [7.699461, 0.439166, 12.534426], [7.509804, 13.898486, 18.455304], [9.455945, 13.21247, 18.446298], [0.008059, 12.704511, 14.10605], [3.030577, 13.558481, 16.87391], [4.479706, 13.05134, 12.5186], [0.604185, 14.41043, 15.980766], [2.435243, 11.854859, 14.996672], [1.571193, 14.077072, 12.520677], [1.46514, 12.194051, 18.454675], [3.413141, 11.512969, 18.447907]]}}, "run_times": ["r²SCAN+rVV10 relaxation of a free sheet in VASP, on 10×7 k-points (4 atoms): 327 s on 16 vCPUs (Intel Xeon).", "r²SCAN and HSE06 bands of a free sheet in VASP, on 14×10 k-points (4 atoms): 232 s on 16 vCPUs (AMD EPYC).", "r²SCAN bands of a free sheet with spin–orbit coupling in VASP, on 42×30 k-points (4 atoms): 852 s on 16 vCPUs (AMD EPYC).", "r²SCAN+rVV10 relaxation of a free sheet in VASP, on 9×6 k-points (8 atoms): 1,529 s on 16 vCPUs (AMD EPYC).", "r²SCAN and HSE06 bands of a free sheet in VASP, on 14×10 k-points (8 atoms): 818 s on 60 vCPUs (Intel Xeon).", "r²SCAN bands of a free sheet with spin–orbit coupling in VASP, on 14×10 k-points (8 atoms): 204 s on 60 vCPUs (Intel Xeon).", "r²SCAN+rVV10 search for the stack's spacing in VASP, on 2×2 k-points (116 atoms): 2,447 s on 60 vCPUs (Intel Xeon).", "r²SCAN+rVV10 relaxation of the stack in VASP, on 2×2 k-points (116 atoms): 4,144 s on 60 vCPUs (Intel Xeon).", "r²SCAN+rVV10 energy and dipole of the stack in VASP, on 2×2 k-points (116 atoms): 1,238 s on 60 vCPUs (AMD EPYC).", "r²SCAN+rVV10 energy and dipole of the stack's lower sheet in VASP, on 2×2 k-points (44 atoms): 223 s on 60 vCPUs (Intel Xeon).", "r²SCAN+rVV10 energy and dipole of the stack's upper sheet in VASP, on 2×2 k-points (72 atoms): 1,260 s on 60 vCPUs (AMD EPYC)."]}